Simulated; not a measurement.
{"formula": "LaMg4Ge2", "space_group": "P4_2/mnm", "property": "plasma frequency and Fermi velocity", "method": {"name": "r²SCAN", "program": "The DFT code and BoltzTraP2 26.3.1", "known_error": "In our tests on 28 metals, its plasma frequencies missed the measured ones by 13% in the median and were mostly too high, most of all in the magnets Fe and FeSn, at 1.7 and 2.6 times the measured."}, "notes": ["BoltzTraP2 interpolated the bands from 180 irreducible k-points. The sums over the Fermi surface are at 300 K, without spin–orbit coupling. The plasma frequency is Drude's, unscreened. All electrons are taken to have one mean free path λ, which isn't calculated. Correlations that make electrons heavier are left out."], "structure": {"cell": {"a": 8.524, "c": 4.297}, "sites": [["La", "2a", 0, 0, 0], ["Mg", "8i", 0.1603, 0.5912, 0], ["Ge", "4f", 0.2963, 0.2963, 0]], "relaxed_in": "r²SCAN", "starting_structure": "a calculated one from the Alexandria database"}, "values": {"plasma_frequency_eV": 3.86, "rms_fermi_velocity_1e5_m_per_s": 6.8, "resistivity_times_mean_free_path_1e-16_ohm_m2": 24.2, "lowest_plasma_frequency_eV": 3.54, "highest_plasma_frequency_eV": 4.44, "resistivity_times_mean_free_path_along_best_axis_1e-16_ohm_m2": 18.5, "resistivity_times_mean_free_path_along_worst_axis_1e-16_ohm_m2": 28.7}, "ground_state": {"method": "r²SCAN", "program": "dft", "energy_above_hull_meV_per_atom": 34, "magnetic_order": "none"}, "notes_on_the_results": {"notes": ["The plasma frequency is 3.54 eV in the ab plane and 4.44 along c, with a root mean square of 3.86. On their own k-mesh, these sums have 0.28 states per eV and atom at the Fermi level.", "The resistivity times λ is 28.7 × 10⁻¹⁶ Ω m² in the ab plane and 18.5 along c, with a harmonic mean of 24.2."]}, "run_times": {"this_property": ["r²SCAN single point with band energies, 5 runs (14 atoms, 160 k-points): from 9 s (bands at 36 k-points) to 23 s (bands at 320 k-points) on 16 vCPUs (AMD EPYC), summing to 83 s.", "BoltzTraP2, band interpolation and Boltzmann transport, 3 runs (14 atoms, 6 bands): from 5 s (36 irreducible k-points) to 5 s (180 irreducible k-points) on 4 vCPUs (AMD EPYC), summing to 15 s.", "Together these used 23 vCPU-minutes."]}}